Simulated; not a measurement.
{"formula": "AsTe", "space_group": "P-1", "property": "orbital make-up of the electronic states", "method": {"name": "r²SCAN+rVV10, with Löwdin's projections of the states", "program": "our DFT code", "known_error": "In our tests on 61 crystals, our DFT code and VASP agreed within 0.05 eV on a centre and 1 point on a share nine times in ten, but another choice of orbitals often changes a share by 10 to 60% of itself, and typically moves a centre by 0.1 eV, or by 0.3 for an early metal's d and 0.7 for a metal's p."}, "notes": ["Our DFT code projects the states on free atoms' orbitals, made orthogonal by Löwdin's method, and our own script averages over energy, so counts and shares are approximate.", "A shell's centre is the mean energy of the middle 80% of its filled states, over all its element's atoms, and its marks are the means around their 10% and 90% points. Its count includes its share of the bonds, so a formally empty shell has one too.", "Energies are from the Fermi level, and states are counted down to −17 eV. A shell may have gaps between its marks, so its centre is a mean and needn't be a level. Weight in a distant band can pull a mark far out, and the centre too.", "Densities of states are of both spins, and are converged to about 5%, except beside narrow peaks and in dips. Those at the Fermi level are averaged over about 0.1 eV, so beside a steep edge they take in its tail.", "The rest of the states lies in shells that aren't named, such as most elements' outer s, or in no orbital, as between the atoms.", "These states are calculated without spin–orbit coupling, which would split Te 5p."], "caution": "The crystal's structure or ground state is in some doubt; see the notes after the results.", "structure": {"cell": {"a": 4.704, "b": 4.575, "c": 6.031, "alpha": 90.27, "beta": 77.63, "gamma": 80.3}, "sites": [["As", "2i", 0.1588, 0.1824, 0.4236], ["Te", "2i", 0.382, 0.2123, 0.7872]], "relaxed_in": "r²SCAN+rVV10", "starting_structure": "a calculated one from the Alexandria database"}, "values": {"filled_shells": {"As 4s": {"electrons_per_atom": 1.8, "centre_eV": -11.11, "lower_mark_eV": -14.4, "upper_mark_eV": -4.7}, "As 4p": {"electrons_per_atom": 3.1, "centre_eV": -4.1, "lower_mark_eV": -9.6, "upper_mark_eV": -1.5}, "Te 5s": {"electrons_per_atom": 1.9, "centre_eV": -11.28, "lower_mark_eV": -14.0, "upper_mark_eV": -7.1}, "Te 5p": {"electrons_per_atom": 4.1, "centre_eV": -2.91, "lower_mark_eV": -6.6, "upper_mark_eV": -1.0}}, "states_at_the_fermi_level_per_eV_per_atom": 0.012, "mean_states_per_eV_per_atom_in_ranges_from_the_fermi_level": {"−1.5 to 0 eV": 0.38, "−0.3 to 0 eV": 0.041, "0 to 0.3 eV": 0.046, "0 to 1.5 eV": 0.48}, "shares_at_the_fermi_level_percent": {"Te 5p": 59, "As 4p": 32, "As 4s": 5, "Te 5s": 1, "the rest": 3}, "states_at_the_fermi_level_per_eV_per_atom_of_its_element": {"As 4s": 0.001, "As 4p": 0.008, "Te 5s": 0.0, "Te 5p": 0.014}}, "ground_state": {"method": "r²SCAN+rVV10", "program": "our DFT code", "energy_above_hull_meV_per_atom": 85, "magnetic_order": "none"}, "notes_on_the_results": {"notes": ["Within 1.5 eV of the Fermi level the density of states, per eV and atom and averaged over about 0.1 eV, is highest (0.91) at +1.15 eV. Within 1.5 eV of the Fermi level it is lowest (0.009) at +0.05 eV.", "The remaining notes are on the crystal's structure and ground state.", "Another structure of this formula, one built by analogy with a form of SbTe, in space group P-3m1, whose strongest bonds, judged by their lengths, form layers, lies 48 meV per atom below the crystal.", "The ground state's bands, in r²SCAN+rVV10, touch or overlap only slightly, and that functional can close a real gap."]}, "run_times": {"this_property": ["Our DFT code, r²SCAN+rVV10 single point with density of states (4 atoms, 245 k-points, 2,475-point k-mesh for the density of states): 26 s on 16 vCPUs (AMD EPYC)."]}}